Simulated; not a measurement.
{"formula": "Ra2AcIrO6", "space_group": "C2/m", "property": "magnetocrystalline anisotropy and orbital moments", "method": {"name": "r²SCAN with spin–orbit coupling, by second variation with a local stand-in for r²SCAN's exchange–correlation kernel in the spins' response", "program": "dft", "known_error": "On 20 ferromagnetic metals in our tests, given their measured structures and orders, it had the measured easy direction for 15 and the anisotropy constant within a factor of two for 10, but another order can reverse its sign."}, "notes": ["These values belong to the calculated collinear order, which may well not be the real one, and another order would have others.", "The finest k-mesh has 1,728 points, with 100 empty bands and a smearing of 0.1 eV.", "An element's sites are numbered as they come in the structure.", "The remaining notes are on the crystal's structure and ground state.", "Nearly all the compounds of Ra from which the hull is built are copies of like elements' compounds, so a missing competing phase is likelier than usual.", "Without a U, r²SCAN can turn an insulating oxide or halide with moments into a metal.", "The magnetic orders were compared without spin–orbit coupling, which is strong on Ir, and can change which is lowest.", "r²SCAN can give a metal moments that are too large, or that the real one lacks, and can choose the wrong order."], "caution": "The crystal's structure or ground state is in some doubt; see the notes after the results.", "structure": {"cell": {"a": 10.75, "b": 6.191, "c": 6.217, "beta": 125.32}, "sites": [["Ra", "4i", 0.2492, 0, 0.7493], ["Ac", "2a", 0, 0, 0], ["Ir", "2d", 0, 0.5, 0.5], ["O", "4i", 0.2757, 0, 0.2581], ["O", "8j", 0.0087, 0.2756, 0.2847]], "relaxed_in": "r²SCAN", "starting_structure": "a guess, made by putting other elements into another crystal's structure, with its cell estimated from like compounds, by learned potentials and a fit to DFT's volumes"}, "values": {"anisotropy_constant_MJ_per_m3": null}, "ground_state": {"method": "r²SCAN", "program": "dft", "energy_above_hull_meV_per_atom": 0, "magnetic_order": "ferromagnetic"}, "notes_on_the_results": {"notes": ["None of the figures below is given as a value, since it is an oxide or a halide that comes out as a metal, which is often false and then spoils the anisotropy.", "Spin–orbit coupling is added to the collinear state by second variation. In r²SCAN the spin moments within atomic spheres are Ir 0.88, O1 0.11, O2 0.11 μB. The net spin moment gives μ₀M = 0.14 T.", "The easiest direction comes out as [−0.18 0 1]. Spins along [0.77 0 1] cost 7.81 meV per magnetic atom more, and along b, the hardest, 12.11. The barrier between the first two is K = 7.41 MJ/m³, to within about 0.89 from the k-points and their smearing.", "Orbital moments within atomic spheres, in second variation, with the spins along [−0.18 0 1] and then along [0.77 0 1], and positive where parallel to the atom's spin: Ir 0.294 and 0.268; O1 0.012 and 0.027; O2 0.021 and 0.013 μB.", "The remaining notes are on the crystal's structure and ground state.", "Spin–orbit coupling takes the ground state's density of states at the Fermi level from 0.36 to 0.13 per eV per atom.", "By the formula's charges, its Ir has four 5d electrons, and in an octahedron spin–orbit coupling usually leaves such an ion with no moment (J = 0). So the real crystal may well have no moments on Ir, and no order of them. In our tests K₂OsBr₆ and Ba₂YIrO₆ kept their moments even with the coupling, though both are really non-magnetic (Warzanowski et al., doi:10.1103/PhysRevB.108.125120, 2023; and Hammerath et al., arXiv:1707.06027, 2017)."]}, "run_times": {"this_property": ["r²SCAN single point with force-theorem magnetic anisotropy, 2 runs (10 atoms, 6×6×6 k-mesh, spin-polarised): 66 s and 3.8 min (12×12×12 k-mesh for the non-self-consistent bands) on 16 vCPUs (Intel Xeon).", "pymatgen, Ewald sums of magnetic dipoles: 1 s on 4 vCPUs (AMD EPYC).", "Together these used 79 vCPU-minutes."]}}